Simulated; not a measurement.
{"formula": "Cs2Hg2GeBr4", "space_group": "I4/mmm", "property": "electric field gradients and quadrupole couplings", "method": {"name": "r²SCAN+rVV10", "program": "dft", "known_error": "These runs use's own PAW data, which differ from the ground state's."}, "notes": ["The gradients are for atoms at rest. Vzz is the tensor's principal value of largest size. A coupling is the size of eQVzz/h, for the isotope's tabulated quadrupole moment Q (Stone, IAEA, INDC(NDS)-0833, 2021).", "Spin–orbit coupling is left out, which can move the gradients at and beside Hg. In our tests it moved some heavy elements' by next to nothing, and Bi's in Bi₂Se₃ by over half.", "We haven't compared a gradient at Hg with measurement, so the known error doesn't cover it.", "The remaining notes are on the crystal's structure and ground state.", "With spin–orbit coupling a gap in r²SCAN+rVV10 is usually too narrow, so it needn't be nearer the real one than the gap without."], "caution": "The crystal's structure or ground state is in some doubt; see the notes after the results.", "values": {"sites": {"Cs": {"Vzz_1e21_V_per_m2": 3.4, "asymmetry": 0.0, "isotope": "133Cs", "quadrupole_coupling_size_MHz": 0.282, "highest_NQR_line_MHz": 0.06}, "Hg": {"Vzz_1e21_V_per_m2": -22.4, "asymmetry": 0.0, "Vzz_axis": "along c (along its bonds to Ge and Hg)", "isotope": "201Hg", "quadrupole_coupling_size_MHz": 210, "highest_NQR_line_MHz": 105}, "Ge": {"Vzz_1e21_V_per_m2": -11.0, "asymmetry": 0.0, "isotope": "73Ge", "quadrupole_coupling_size_MHz": 52.2, "highest_NQR_line_MHz": 8.69}, "Br": {"Vzz_1e21_V_per_m2": 17.7, "asymmetry": 0.01, "isotope": "79Br", "quadrupole_coupling_size_MHz": 132, "highest_NQR_line_MHz": 65.9}}}, "structure": {"cell": {"a": 8.408, "c": 8.385}, "sites": [["Cs", "4d", 0, 0.5, 0.25], ["Hg", "4e", 0, 0, 0.329], ["Ge", "2a", 0, 0, 0], ["Br", "8h", 0.2332, 0.2332, 0]], "relaxed_in": "r²SCAN+rVV10", "starting_structure": "a calculated one from the Alexandria database"}, "ground_state": {"method": "r²SCAN+rVV10", "program": "dft", "energy_above_hull_meV_per_atom": 33, "magnetic_order": "none"}, "notes_on_the_results": {"notes": ["The remaining notes are on the crystal's structure and ground state.", "In r²SCAN+rVV10, a gap as narrow as this crystal's is often half the real one, or less."]}, "run_times": {"this_property": ["r²SCAN+rVV10 single point with electric field gradients (9 atoms, 5×5×5 k-mesh): 10 s on 4 vCPUs (Intel Xeon)."]}}